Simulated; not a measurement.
{"formula": "V2O3(SeO4)2", "space_group": "C2/c", "property": "refractive index and optical absorption", "method": {"name": "r²SCAN by independent particles, moved to HSE06's gap, without excitons, local fields, phonons or spin–orbit coupling", "program": "dft", "known_error": "In our tests on 54 crystals with direct gaps over 1.2 eV, it missed the refractive index measured below the gap by 3% on average, while Abbe numbers were about a quarter too high, and absorption near the edge was often only half the measured."}, "notes": ["The onsets share the error of HSE06's gap. In our tests on 25 oxides of early transition metals to which it gave 2 to 4 eV, HSE06 missed the measured gap, mostly an edge of absorption, by 0.4 eV on average, and was usually too wide.", "Coordinates of k are in the reciprocal axes of the conventional cell.", "The remaining notes are on the crystal's structure and ground state.", "In our tests on thirteen oxides of pentavalent V, the gap in r²SCAN was from 13% narrower than the measured one to 30% wider, and more often wider."], "values": {"refractive_index_at_long_wavelengths": 2.03, "electronic_permittivity": 4.11, "refractive_index_at_589_nm": 2.1, "refractive_index_at_589_nm_by_polarisation": {"along b": 2.04, "along c": 2.04, "perpendicular to the bc plane": 2.23}, "birefringence_at_long_wavelengths": 0.143, "birefringence_at_589_nm": 0.192, "abbe_number": 18, "onset_of_direct_absorption_at_1_per_μm_eV": 3.88, "onset_above_band_gap_eV": 0.14, "onset_of_direct_absorption_at_10_per_μm_eV": 4.09, "direct_absorption_at_589_nm_per_μm": 0, "efficiency_of_an_ideal_solar_cell_0.5_μm_thick_by_direct_absorption_percent": 0.2}, "structure": {"cell": {"a": 15.398, "b": 5.567, "c": 9.815, "beta": 111.54}, "sites": [["V", "8f", 0.1214, 0.0863, 0.2933], ["Se", "8f", 0.1467, 0.3647, 0.5995], ["O", "4e", 0, 0.1123, 0.25], ["O", "8f", 0.0909, 0.4059, 0.1254], ["O", "8f", 0.0956, 0.1095, 0.6181], ["O", "8f", 0.1474, 0.3634, 0.4306], ["O", "8f", 0.1514, 0.1157, 0.9113], ["O", "8f", 0.2445, 0.151, 0.2805]], "relaxed_in": "r²SCAN", "starting_structure": "a calculated one from the Materials Project"}, "ground_state": {"method": "r²SCAN", "program": "dft", "energy_above_hull_meV_per_atom": 28, "magnetic_order": "none"}, "notes_on_the_results": {"notes": ["Every transition is moved up by 1.28 eV, which makes the least direct gap 3.74 eV, as in HSE06. That is also its band gap.", "The transition across r²SCAN's least direct gap, at the zone-boundary point k = (1, 0, 0), is weak: its Kane energy 2|p|²/m is 0.02 eV, as a mean over polarisations. That is summed over the 2 transitions within about 0.03 eV of the lowest. The first transition at that point whose mean Kane energy is 1 eV or more lies 2.18 eV higher.", "Some polarisation reaches 1 per μm at 3.83 eV, and at 4.01 eV all of them do, a spread of 0.18 eV. The first polarisation lies along b and the last perpendicular to the ab plane, 90° apart.", "Up to 11 eV, the mean ε₂, smoothed, has peaks of 4.5 at 4.3 eV, 3.7 at 5.9 eV and 4.4 at 7.5 eV."]}, "run_times": {"this_property": ["HSE06 single point with band energies (30 atoms, 30 k-points, bands at 2 k-points): 47 s on 16 vCPUs (AMD EPYC).", "r²SCAN single point with independent-particle optics, 2 runs (30 atoms, 50 k-points): 16 s (1 k-point for the optics, 62 empty bands) and 3.5 min (106 empty bands) on 16 vCPUs (AMD EPYC).", "Together these used 73 vCPU-minutes."]}}